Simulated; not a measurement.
{"material": "amorphous SiO₂/largely crystalline HfO₂ with an oxide layer of 75% Al and 25% Te", "family": "dipole layers between amorphous silica and largely crystalline hafnia", "design": {"dopant": "Al", "codopant": "Te", "share": 25}, "added_cations_1e14_per_cm2": {"Al": 5.44, "Te": 1.81}, "method": "Learned potentials made this structure. NEP89 quenched the two films, and PET-MAD relaxed them, and then, with every mass set to 25 u, melted the middle of the stack at 5000 K, held it at 3200 K for 4.5 ps, cooled it to 1400 K in 9 ps and then to 100 K, and relaxed it. r²SCAN at 500 eV (PAW, Γ point, dipole correction) then relaxed it for up to 12 steps, towards 0.12 eV/Å. Atoms tagged 0 stayed where the potentials put them, and those tagged 2 moved as one body. The undoped stacks' and crystalline oxides' values were calculated beforehand in the DFT code, with the same PAW files. A threshold shift is the vacuum step of a blank, which is the same stack with a layer of HfO₂, less this stack's.", "check_against_measurements": "This method missed its check: for six elements, differences between mean shifts were 0.32 V off, where 0.25 was allowed and predicting no change gives 0.44. That supports a large change's direction, and not its size. The other quantities are unchecked. Measured with Al alone, in other stacks: +40 mV for each 10¹⁴/cm² (Suarez-Segovia et al., IEEE Electron Device Letters), and +0.12 V for 0.56 nm of its oxide (Zheng et al., IEEE Transactions on Electron Devices, 2022). No measured shift was compared for Te.", "limits": "There is no silicon channel, gate metal or fixed charge, and the layer was put at the interface by hand. The potentials have no explicit long-range electrostatics. PET-MAD's energies favour large dipoles more than r²SCAN's do, so it probably exaggerates differences between layers. The slab's free faces can set its gap. The melt's height is fixed by an assumed volume for each oxide, which the added thickness mostly repeats.", "note": "This is one small glass. Its step scatters from glass to glass by 0.6 to 1.2 V, depending on the layer, so only the mean of many is a prediction. A state's shares are as the DFT code divides it among the atoms, and another division would give other shares.", "zero_of_the_shifts": "The blank only adds HfO₂ to HfO₂, which should shift nothing, yet its vacuum step lies 0.26 ± 0.05 V from that of the stack with no layer, for an unknown cause. So the zero of these shifts is unsure by about that much, and those from the blank were mostly more negative than the measured ones. This layer's mean shift is negative from the blank and positive from the stack with no layer, so the calculation doesn't show which way it moves a threshold.", "threshold_shift_of_all_cells_V": {"mean": -0.056, "standard_error": 0.079, "cells": 127, "mean_from_the_stack_with_no_layer": 0.21}, "r2SCAN": {"vacuum_step_hafnia_less_silica_eV": -0.983, "slab_gap_eV": 3.396, "highest_filled_state_shares": {"O": 0.95, "Si": 0.0, "Hf": 0.05, "Al": 0.0, "Te": 0.0}, "lowest_empty_state_shares": {"O": 0.43, "Si": 0.0, "Hf": 0.14, "Al": 0.01, "Te": 0.42}, "threshold_shift_V": -0.879, "largest_force_left_eV_per_angstrom": 0.048, "dopants": {"Al": {"effective_coordination_number": 4.07, "oxygen_bond_angstrom": 1.791, "share_of_its_oxygens_on_Si": 0.24, "share_of_its_oxygens_on_Hf": 0.71}, "Te": {"effective_coordination_number": 3.06, "oxygen_bond_angstrom": 1.921, "share_of_its_oxygens_on_Si": 0.17, "share_of_its_oxygens_on_Hf": 0.67}}, "Si_O_Si_bridges": 45, "oxygens_on_one_Si": 6, "O_O_bonds": 0}, "structure_from_the_learned_potentials": {"cell_angstrom": [10.5, 10.5, 29.0], "elements": "O O O O Si O Si O O O O O Si O O Si Si Si O Si Si O O O Si O Si O O Si O O O Si O O O O O Si Si O O Si O O O O O Si Si O O O O O O Si Si O Si O O O Si Si O O Si O O Si O Hf Hf O O O O O O O O O O O O Hf O O Hf Hf O O O Hf Hf O O Hf O Hf Hf O Hf Hf Hf Hf O O Hf O Hf O O O O O O O O O O Hf O O O O Hf Hf Hf Hf O O O O Hf O Hf O O Hf O O O O O O O O Al O O Al Al Te Al O Te Al O O O Al O", "tags": "010011110010000101000110111100010010000011101100100010111111000110101101212112222211122112221222111211121121112222121111211121222112122222212111111111111111111111111", "positions_angstrom": [[7.958, 3.794, 7.73], [6.2, 8.285, 10.031], [5.118, 6.359, 5.43], [9.864, 5.05, 6.179], [2.982, 9.513, 9.71], [0.694, 3.32, 9.95], [3.445, 4.295, 10.97], [7.273, 2.914, 11.942], [9.252, 0.925, 7.881], [0.346, 1.408, 5.748], [4.776, 3.745, 11.714], [6.62, 9.999, 7.744], [1.799, 3.466, 8.692], [5.679, 4.941, 7.519], [5.818, 0.955, 5.571], [0.556, 8.003, 11.99], [1.825, 1.175, 6.426], [6.978, 7.229, 11.035], [1.164, 7.209, 6.637], [4.845, 2.131, 6.122], [5.746, 4.946, 5.886], [6.379, 3.658, 9.754], [8.4, 5.787, 13.985], [1.703, 10.051, 6.431], [0.768, 3.367, 11.578], [4.459, 7.115, 12.915], [9.961, 5.636, 13.451], [6.469, 5.685, 11.431], [5.318, 7.782, 7.759], [0.31, 5.913, 7.211], [3.46, 8.271, 6.085], [2.259, 3.853, 11.982], [8.858, 8.914, 8.91], [5.643, 9.071, 8.693], [3.415, 8.459, 10.83], [2.117, 8.838, 8.51], [7.311, 4.863, 5.421], [4.976, 3.59, 5.37], [1.847, 2.175, 7.714], [2.095, 8.552, 6.912], [9.467, 7.535, 9.461], [0.598, 9.608, 12.323], [7.664, 0.694, 10.203], [9.296, 1.217, 6.252], [8.943, 4.307, 16.164], [3.211, 3.677, 9.472], [4.357, 10.012, 9.011], [9.771, 6.56, 8.236], [8.355, 6.779, 10.314], [6.4, 3.652, 8.203], [5.002, 7.804, 6.159], [8.697, 2.614, 5.676], [0.265, 7.802, 10.413], [8.28, 0.032, 5.702], [10.185, 0.28, 10.154], [8.458, 0.662, 12.734], [3.473, 5.889, 10.799], [8.886, 0.065, 9.235], [7.325, 1.229, 11.752], [1.879, 7.225, 12.453], [6.719, 10.214, 6.106], [3.318, 1.574, 5.848], [5.481, 2.404, 7.632], [0.658, 1.804, 12.082], [0.795, 0.378, 11.279], [8.514, 4.124, 6.233], [2.214, 0.222, 10.486], [6.064, 8.851, 5.482], [6.32, 4.077, 11.282], [7.268, 8.059, 12.367], [1.253, 4.799, 7.943], [3.364, 7.172, 11.786], [6.342, 2.393, 21.807], [8.741, 9.4, 19.471], [7.807, 2.391, 23.199], [4.84, 0.609, 19.977], [10.401, 4.059, 19.948], [1.089, 5.893, 21.81], [1.09, 9.398, 21.806], [1.092, 2.396, 21.816], [9.065, 9.406, 21.609], [3.853, 7.647, 23.566], [7.792, 0.67, 19.688], [2.233, 0.064, 16.55], [3.156, 0.892, 13.671], [6.659, 4.139, 23.629], [3.816, 9.408, 21.61], [1.923, 1.528, 15.168], [4.088, 8.735, 15.162], [3.852, 4.145, 23.576], [5.229, 7.642, 22.1], [7.812, 5.89, 23.198], [5.435, 0.67, 15.292], [1.414, 7.646, 23.619], [9.068, 2.394, 21.617], [5.223, 0.644, 22.099], [4.38, 4.196, 16.47], [5.837, 0.748, 12.318], [3.136, 4.087, 18.172], [10.473, 0.646, 22.101], [8.899, 6.919, 16.595], [7.204, 5.425, 15.856], [1.123, 0.146, 18.572], [6.665, 7.641, 23.625], [6.193, 5.957, 19.427], [6.44, 0.753, 17.052], [7.812, 9.395, 23.196], [4.144, 2.479, 19.389], [10.338, 0.274, 20.018], [2.558, 9.436, 19.076], [2.562, 5.893, 23.196], [6.339, 9.393, 21.81], [2.56, 2.395, 23.204], [9.099, 4.145, 23.573], [5.211, 4.148, 19.986], [1.408, 0.643, 23.628], [2.169, 1.864, 19.024], [5.103, 7.739, 19.917], [3.385, 2.872, 15.361], [5.061, 2.218, 17.658], [9.099, 0.643, 23.574], [7.553, 9.519, 17.564], [7.866, 4.564, 19.448], [9.442, 5.98, 19.485], [6.656, 0.644, 23.625], [10.076, 9.452, 17.709], [3.85, 0.646, 23.572], [1.411, 4.147, 23.63], [10.477, 7.646, 22.097], [8.537, 2.524, 19.519], [9.324, 2.348, 16.365], [10.476, 4.143, 22.105], [10.22, 7.744, 19.99], [9.066, 5.896, 21.613], [9.104, 7.647, 23.566], [3.819, 5.891, 21.613], [2.56, 9.398, 23.194], [3.816, 2.398, 21.618], [5.224, 4.14, 22.104], [7.803, 7.247, 19.353], [6.34, 5.889, 21.814], [1.198, 3.605, 18.314], [0.333, 5.486, 17.877], [6.088, 3.945, 15.369], [10.264, 4.42, 12.38], [4.008, 5.895, 15.593], [5.983, 5.566, 17.5], [10.108, 2.096, 18.234], [0.928, 2.967, 16.377], [0.416, 5.628, 14.743], [7.916, 7.589, 13.872], [7.998, 0.997, 15.599], [10.402, 1.092, 14.904], [10.136, 5.668, 16.288], [8.934, 0.209, 14.311], [3.318, 8.877, 16.848], [4.256, 9.401, 19.713], [9.921, 7.192, 12.833], [4.892, 1.71, 13.81], [8.814, 8.707, 16.61], [8.74, 8.972, 14.805], [6.497, 7.128, 14.93], [4.781, 9.657, 17.762], [4.718, 7.157, 14.609], [7.684, 2.318, 17.651]]}, "structure_after_r2SCAN": {"cell_angstrom": [10.5, 10.5, 29.0], "elements": "O O O O Si O Si O O O O O Si O O Si Si Si O Si Si O O O Si O Si O O Si O O O Si O O O O O Si Si O O Si O O O O O Si Si O O O O O O Si Si O Si O O O Si Si O O Si O O Si O Hf Hf O O O O O O O O O O O O Hf O O Hf Hf O O O Hf Hf O O Hf O Hf Hf O Hf Hf Hf Hf O O Hf O Hf O O O O O O O O O O Hf O O O O Hf Hf Hf Hf O O O O Hf O Hf O O Hf O O O O O O O O Al O O Al Al Te Al O Te Al O O O Al O", "tags": "010011110010000101000110111100010010000011101100100010111111000110101101212112222211122112221222111211121121112222121111211121222112122222212111111111111111111111111", "positions_angstrom": [[7.958, 3.794, 7.73], [6.199, 8.265, 10.022], [5.118, 6.359, 5.43], [9.864, 5.05, 6.179], [2.995, 9.484, 9.712], [0.698, 3.257, 9.92], [3.446, 4.252, 10.949], [7.252, 2.826, 11.94], [9.252, 0.925, 7.881], [0.346, 1.408, 5.748], [4.778, 3.732, 11.7], [6.62, 9.999, 7.744], [1.799, 3.466, 8.692], [5.679, 4.941, 7.519], [5.818, 0.955, 5.571], [0.559, 7.936, 11.974], [1.825, 1.175, 6.426], [6.968, 7.184, 11.008], [1.164, 7.209, 6.637], [4.845, 2.131, 6.122], [5.746, 4.946, 5.886], [6.394, 3.608, 9.75], [8.41, 5.608, 13.866], [1.703, 10.051, 6.431], [0.786, 3.285, 11.541], [4.491, 6.943, 12.816], [9.971, 5.51, 13.353], [6.497, 5.626, 11.398], [5.318, 7.782, 7.759], [0.31, 5.913, 7.211], [3.46, 8.271, 6.085], [2.264, 3.789, 11.954], [8.858, 8.914, 8.91], [5.643, 9.071, 8.693], [3.444, 8.408, 10.8], [2.117, 8.838, 8.51], [7.311, 4.863, 5.421], [4.976, 3.59, 5.37], [1.847, 2.175, 7.714], [2.095, 8.552, 6.912], [9.464, 7.531, 9.456], [0.564, 9.54, 12.32], [7.664, 0.674, 10.148], [9.296, 1.217, 6.252], [8.975, 4.022, 16.006], [3.221, 3.629, 9.455], [4.357, 10.012, 9.011], [9.771, 6.56, 8.236], [8.353, 6.763, 10.293], [6.4, 3.652, 8.203], [5.002, 7.804, 6.159], [8.697, 2.614, 5.676], [0.275, 7.774, 10.393], [8.28, 0.032, 5.702], [10.19, 0.261, 10.145], [8.487, 0.55, 12.648], [3.401, 5.839, 10.722], [8.895, 0.055, 9.221], [7.332, 1.148, 11.709], [1.902, 7.201, 12.439], [6.719, 10.214, 6.106], [3.318, 1.574, 5.848], [5.481, 2.404, 7.632], [0.686, 1.737, 12.082], [0.789, 0.311, 11.28], [8.514, 4.124, 6.233], [2.21, 0.163, 10.501], [6.064, 8.851, 5.482], [6.328, 4.017, 11.279], [7.258, 7.986, 12.354], [1.253, 4.799, 7.943], [3.365, 7.107, 11.731], [6.487, 2.038, 21.667], [8.84, 9.064, 19.363], [7.952, 2.035, 23.06], [4.958, 0.26, 19.821], [10.535, 3.717, 19.815], [1.234, 5.538, 21.67], [1.234, 9.043, 21.667], [1.237, 2.041, 21.677], [9.21, 9.051, 21.469], [3.998, 7.292, 23.426], [7.924, 0.328, 19.612], [2.284, -0.253, 16.411], [3.183, 0.634, 13.54], [6.804, 3.784, 23.489], [3.961, 9.052, 21.471], [1.955, 1.227, 15.044], [4.1, 8.47, 15.039], [3.996, 3.79, 23.437], [5.374, 7.286, 21.96], [7.957, 5.535, 23.059], [5.454, 0.399, 15.144], [1.559, 7.291, 23.479], [9.212, 2.039, 21.478], [5.368, 0.288, 21.959], [4.436, 3.925, 16.355], [5.865, 0.594, 12.224], [3.216, 3.779, 18.058], [10.618, 0.291, 21.962], [8.942, 6.638, 16.464], [7.241, 5.151, 15.73], [1.216, -0.18, 18.433], [6.81, 7.286, 23.485], [6.304, 5.605, 19.304], [6.495, 0.449, 16.895], [7.957, 9.04, 23.056], [4.234, 2.134, 19.253], [10.468, -0.066, 19.891], [2.661, 9.121, 18.944], [2.706, 5.538, 23.056], [6.484, 9.038, 21.67], [2.705, 2.039, 23.064], [9.244, 3.79, 23.433], [5.33, 3.789, 19.844], [1.553, 0.288, 23.488], [2.264, 1.537, 18.866], [5.218, 7.399, 19.772], [3.426, 2.568, 15.279], [5.144, 1.903, 17.521], [9.244, 0.288, 23.434], [7.622, 9.238, 17.444], [7.981, 4.228, 19.315], [9.559, 5.643, 19.361], [6.801, 0.288, 23.485], [10.153, 9.13, 17.583], [3.995, 0.291, 23.433], [1.556, 3.792, 23.491], [10.622, 7.291, 21.957], [8.648, 2.175, 19.407], [9.365, 2.06, 16.243], [10.62, 3.788, 21.965], [10.352, 7.393, 19.847], [9.211, 5.541, 21.473], [9.249, 7.292, 23.426], [3.964, 5.536, 21.473], [2.706, 9.043, 23.054], [3.962, 2.043, 21.478], [5.369, 3.785, 21.964], [7.922, 6.907, 19.22], [6.485, 5.534, 21.674], [1.282, 3.276, 18.169], [0.38, 5.133, 17.724], [6.123, 3.681, 15.22], [10.24, 4.319, 12.266], [4.037, 5.626, 15.483], [6.042, 5.238, 17.38], [10.198, 1.759, 18.094], [0.964, 2.68, 16.226], [0.442, 5.438, 14.623], [7.898, 7.392, 13.813], [8.012, 0.747, 15.453], [10.435, 0.784, 14.812], [10.164, 5.377, 16.163], [8.958, -0.04, 14.186], [3.355, 8.57, 16.727], [4.366, 9.054, 19.577], [9.934, 7.075, 12.775], [4.892, 1.487, 13.723], [8.876, 8.424, 16.502], [8.76, 8.738, 14.715], [6.501, 6.871, 14.851], [4.846, 9.308, 17.605], [4.738, 6.902, 14.512], [7.764, 1.977, 17.553]]}, "run_times": ["melt and quench of 2 cells with the learned potential PET-MAD, 64 runs (165 atoms): 1,908 to 4,987 s each on 4 vCPUs (AMD EPYC, Intel Xeon).", "r²SCAN relaxation, 128 runs (165 atoms): 108 to 736 s each on 16 vCPUs (AMD EPYC, Intel Xeon).", "HSE06 single point, 4 runs (165 atoms): 373 to 729 s each on 16 vCPUs (AMD EPYC, Intel Xeon)."]}